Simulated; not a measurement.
{"formula": "Y2Ni4AlGe3", "space_group": "P-4m2", "property": "optical response and colour of a metal", "method": {"name": "r²SCAN", "program": "dft", "known_error": "In our tests on 21 metals, its reflectance near 633 nm missed the measured one by 4 percentage points in the median, but by 19 to 28 in copper, TiN and AuAl₂, and in an earlier test by 38 in VN."}, "notes": ["The spectrum is that of independent particles, without local fields or spin–orbit coupling. The free electrons' damping isn't calculated, but taken as 0.1 eV. The transitions between bands are smeared by 0.1 eV, and their lifetimes, which would smooth peaks and dips, are left out.", "A reflectance is a flat surface's at normal incidence, and the colour is that of its mirror reflection in daylight. They and ε are means over polarisations. The film is free-standing and has that mean ε, and the sunlight is AM1.5G. The sphere is far smaller than the wavelength, and a value for a range is a mean over photon energy.", "The lowest plasmon is taken as the first energy at which ε₁ rises through zero with an ε₂ under 2, or under 5 if that zero is sharp. The strongest peak of energy loss can lie far higher. Over 8 eV ε₁ often grazes zero, so the plasmon can be many eV wide, and another zero could have counted. Its energy hasn't been tested against measurement."], "values": {"unscreened_plasma_energy_of_free_electrons_eV": 4.48, "least_unscreened_plasma_energy_over_polarisations_eV": 3.47, "polarisation_of_plasmon_and_onset": "across c", "lowest_plasmon_eV": 16.39, "interband_onset_eV": null, "reflectance_percent": {"450 nm": 41, "550 nm": 43, "633 nm": 52, "650 nm": 53}, "permittivity_at_633_nm": {"ε1": -3.0, "ε2": 12}, "interband_ε2": {"0.5 eV": 77, "0.75 eV": 40, "1 eV": 24, "1.25 eV": 16, "1.5 eV": 12, "2 eV": 12, "3 eV": 9.7, "5 eV": 8.2}, "plasmonic_quality_−ε1/ε2_at_633_nm": 0.25, "colour_CIELAB": {"L*": 73, "a*": 2, "b*": 4, "C*": 5}, "sunlight_absorbed_by_an_opaque_piece_percent": 41, "daylight_through_a_10_nm_film_percent": 37, "width_of_hyperbolic_range_eV": 0.0, "absorption_of_a_small_sphere_in_water_um2_per_um3": {"400 to 700 nm": 22, "700 to 1350 nm": 7.4}, "mean_interband_ε2_from_800_to_2500_nm": 30}, "structure": {"cell": {"a": 4, "c": 9.843}, "sites": [["Y", "2g", 0, 0.5, 0.2476], ["Ni", "1a", 0, 0, 0], ["Ni", "1b", 0.5, 0.5, 0], ["Ni", "2g", 0, 0.5, 0.6339], ["Al", "1c", 0.5, 0.5, 0.5], ["Ge", "1d", 0, 0, 0.5], ["Ge", "2g", 0, 0.5, 0.8705]], "relaxed_in": "r²SCAN", "starting_structure": "a calculated one from the Alexandria database"}, "ground_state": {"method": "r²SCAN", "program": "dft", "energy_above_hull_meV_per_atom": 13, "magnetic_order": "none"}, "notes_on_the_results": {"notes": ["The free electrons' plasma energy is 4.48 eV (4.9 across c and 3.5 along c). The plasmon is given for light polarised across c, where the crystal conducts best. That polarisation's ε₁ first rises through zero at 1.63 eV, but with an ε₂ of 14 that is too damped to count as a plasmon. The lowest zero that is sharp, or has little loss, is the plasmon at 16.39 eV.", "For light polarised across c, the ε₂ of the transitions between bands is already over 1 at 0.3 eV, the lowest energy that is looked at, so no onset is given. A clear window, in which it stays under 1 just above the plasmon, is looked for only where the plasmon lies under 5 eV.", "The absorption of a small sphere of it in water has no strong, clear peak between 0.5 and 5 eV, but rises to 51 μm² per μm³ by 5 eV. The sphere's plasmon needs ε₁ near −3.5 and a small ε₂.", "From 5.75 eV to 6.46 eV, ε₁ is negative for one polarisation and positive for another, and that is the widest of several such stretches. But to count as hyperbolic it has to be larger in size than ε₂ in both, and no such range is 0.05 eV wide. Within that stretch it comes nearest at 6.36 eV, where ε is 0.33 + 8.0i across c and −0.68 + 7.6i along c."]}, "run_times": {"this_property": ["r²SCAN single point with independent-particle optics (10 atoms, 384 k-points, 192-point k-mesh for the optics, 151 bands, k·p interpolation between the k-points): 1.8 min on 4 vCPUs (AMD EPYC)."]}}